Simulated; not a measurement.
{"material": "amorphous SiO₂/largely crystalline HfO₂ with an oxide layer of 75% Al and 25% Nb", "family": "dipole layers between amorphous silica and largely crystalline hafnia", "design": {"dopant": "Nb", "codopant": "Al", "share": 75}, "added_cations_1e14_per_cm2": {"Al": 5.44, "Nb": 1.81}, "method": "Learned potentials made this structure. NEP89 quenched the two films, and PET-MAD relaxed them, and then, with every mass set to 25 u, melted the middle of the stack at 5000 K, held it at 3200 K for 4.5 ps, cooled it to 1400 K in 9 ps and then to 100 K, and relaxed it. r²SCAN at 500 eV (PAW, Γ point, dipole correction) then relaxed it for up to 12 steps, towards 0.12 eV/Å. Atoms tagged 0 stayed where the potentials put them, and those tagged 2 moved as one body. The undoped stacks' and crystalline oxides' values were calculated beforehand in the DFT code, with the same PAW files. A threshold shift is the vacuum step of a blank, which is the same stack with a layer of HfO₂, less this stack's.", "check_against_measurements": "This method missed its check: for six elements, differences between mean shifts were 0.32 V off, where 0.25 was allowed and predicting no change gives 0.44. That supports a large change's direction, and not its size. The other quantities are unchecked. Measured with Al alone, in other stacks: +40 mV for each 10¹⁴/cm² (Suarez-Segovia et al., IEEE Electron Device Letters), and +0.12 V for 0.56 nm of its oxide (Zheng et al., IEEE Transactions on Electron Devices, 2022). No measured shift was compared for Nb.", "limits": "There is no silicon channel, gate metal or fixed charge, and the layer was put at the interface by hand. The potentials have no explicit long-range electrostatics. PET-MAD's energies favour large dipoles more than r²SCAN's do, so it probably exaggerates differences between layers. The slab's free faces can set its gap. The melt's height is fixed by an assumed volume for each oxide, which the added thickness mostly repeats.", "note": "This is one small glass. Its step scatters from glass to glass by 0.6 to 1.2 V, depending on the layer, so only the mean of many is a prediction. A state's shares are as the DFT code divides it among the atoms, and another division would give other shares.", "zero_of_the_shifts": "The blank only adds HfO₂ to HfO₂, which should shift nothing, yet its vacuum step lies 0.26 ± 0.05 V from that of the stack with no layer, for an unknown cause. So the zero of these shifts is unsure by about that much, and those from the blank were mostly more negative than the measured ones.", "threshold_shift_of_all_cells_V": {"mean": 0.291, "standard_error": 0.074, "cells": 128, "mean_from_the_stack_with_no_layer": 0.556}, "r2SCAN": {"vacuum_step_hafnia_less_silica_eV": -1.241, "slab_gap_eV": 3.226, "highest_filled_state_shares": {"Si": 0.0, "O": 0.95, "Hf": 0.03, "Al": 0.01, "Nb": 0.0}, "lowest_empty_state_shares": {"Si": 0.02, "O": 0.32, "Hf": 0.0, "Al": 0.01, "Nb": 0.65}, "threshold_shift_V": -0.026, "largest_force_left_eV_per_angstrom": 0.074, "dopants": {"Al": {"effective_coordination_number": 3.93, "oxygen_bond_angstrom": 1.768, "share_of_its_oxygens_on_Si": 0.5, "share_of_its_oxygens_on_Hf": 0.5}, "Nb": {"effective_coordination_number": 3.87, "oxygen_bond_angstrom": 1.855, "share_of_its_oxygens_on_Si": 0.38, "share_of_its_oxygens_on_Hf": 0.25}}, "Si_O_Si_bridges": 40, "oxygens_on_one_Si": 16, "O_O_bonds": 0}, "structure_from_the_learned_potentials": {"cell_angstrom": [10.5, 10.5, 29.0], "elements": "Si O Si O O O O O O Si O O Si O O O Si O O O Si O O O Si O O O O O Si O Si Si Si Si Si Si O O O O O Si Si O O O Si O O Si O Si Si O O Si O Si O O O O Si O O O O O Si O O O O Hf O O O O Hf O O Hf O Hf Hf O O O O O Hf O Hf O Hf O Hf Hf Hf O Hf O Hf O Hf O Hf O O Hf O O Hf O Hf O O O O O O Hf Hf Hf Hf O O O O Hf O O O O O O O O O Hf O O Al O O Al Al Nb O O O Al O Al O O O Al O O O Nb O O", "tags": "1101011001111011100000001111101011110001110010010010100110011011100100011222211212221212111121121112121222112221121122111211122112222222111122121111111111111111111111", "positions_angstrom": [[10.263, 4.877, 15.122], [8.6, 0.113, 10.518], [9.562, 9.841, 6.563], [0.976, 6.33, 11.385], [8.583, 8.67, 5.954], [9.615, 3.482, 14.811], [3.759, 10.427, 10.028], [3.155, 3.699, 8.118], [9.185, 4.072, 5.858], [5.309, 4.903, 10.44], [1.676, 8.656, 12.507], [0.49, 1.143, 11.965], [6.574, 7.654, 9.624], [2.905, 9.26, 7.85], [5.056, 8.298, 9.422], [5.506, 3.504, 9.607], [3.563, 8.958, 9.296], [1.441, 1.63, 7.553], [7.373, 2.01, 6.037], [2.531, 6.176, 7.568], [7.741, 3.559, 6.489], [5.068, 5.57, 7.847], [2.299, 7.861, 5.627], [6.284, 1.317, 8.309], [10.007, 0.328, 13.032], [1.154, 2.766, 9.792], [10.336, 8.468, 10.446], [6.993, 3.419, 13.76], [7.605, 8.225, 10.755], [8.574, 0.166, 7.579], [3.768, 6.098, 14.06], [7.752, 3.458, 8.144], [9.288, 7.408, 16.481], [6.834, 2.664, 9.18], [5.503, 3.824, 13.452], [8.945, 9.134, 11.004], [7.122, 0.737, 7.052], [2.515, 6.272, 5.95], [0.587, 4.054, 7.573], [8.657, 1.355, 13.154], [6.089, 1.072, 11.568], [3.798, 5.418, 10.0], [2.121, 0.061, 5.649], [1.067, 1.28, 5.984], [1.296, 5.262, 12.546], [4.037, 5.784, 5.473], [10.129, 0.573, 5.65], [2.469, 8.101, 10.105], [3.575, 5.255, 8.402], [0.416, 9.106, 7.074], [0.468, 5.61, 13.879], [7.108, 8.424, 6.653], [2.898, 2.233, 11.548], [5.492, 5.781, 6.287], [1.964, 9.177, 6.524], [6.36, 6.105, 10.108], [8.156, 10.157, 17.746], [1.657, 3.068, 8.29], [7.347, 8.009, 8.213], [1.286, 2.441, 11.36], [0.846, 3.765, 12.15], [6.373, 9.893, 6.494], [4.926, 4.998, 14.418], [5.347, 4.438, 11.969], [1.216, 7.921, 11.134], [0.985, 2.749, 5.275], [1.237, 5.369, 5.402], [7.793, 2.66, 10.458], [6.233, 7.219, 6.021], [6.572, 4.59, 5.961], [0.334, 4.105, 5.972], [2.972, 6.432, 15.423], [7.483, 9.469, 19.99], [2.298, 8.183, 21.904], [0.535, 3.25, 23.719], [4.047, 7.07, 22.191], [5.792, 5.663, 21.705], [0.501, 1.365, 20.138], [2.273, 2.131, 18.516], [7.551, 0.443, 23.656], [5.807, 0.198, 19.656], [4.043, 3.254, 23.718], [0.541, 0.441, 23.662], [4.04, 1.819, 22.193], [0.654, 4.324, 19.46], [0.547, 7.067, 22.198], [9.305, 5.442, 19.557], [7.538, 3.253, 23.715], [7.592, 4.298, 19.888], [5.628, 9.422, 17.958], [0.363, 9.514, 19.184], [2.906, 9.953, 14.967], [9.289, 4.402, 23.292], [7.472, 1.588, 20.029], [5.82, 5.438, 19.575], [2.285, 0.406, 21.708], [9.203, 0.252, 19.549], [0.864, 4.59, 16.334], [7.605, 2.952, 18.337], [2.288, 4.402, 23.293], [2.198, 0.378, 19.534], [5.79, 2.934, 21.898], [1.178, 10.117, 16.091], [4.039, 5.694, 23.659], [0.536, 1.816, 22.19], [4.053, 8.502, 23.719], [7.281, 8.213, 18.355], [0.572, 6.827, 20.064], [5.792, 4.404, 23.287], [7.546, 8.502, 23.717], [5.797, 8.186, 21.896], [3.969, 8.254, 18.451], [3.01, 4.52, 17.78], [9.29, 5.662, 21.712], [2.397, 5.383, 19.651], [9.135, 4.271, 17.88], [9.3, 9.655, 23.288], [9.3, 8.184, 21.904], [3.917, 6.847, 20.014], [4.11, 4.248, 19.95], [3.967, 9.545, 19.915], [0.551, 8.499, 23.725], [7.559, 6.789, 19.944], [4.186, 2.869, 18.325], [0.44, 2.95, 17.855], [7.542, 1.818, 22.186], [5.799, 9.652, 23.288], [9.425, 7.084, 18.154], [2.524, 9.641, 17.761], [5.794, 0.41, 21.705], [7.538, 5.695, 23.664], [7.546, 7.069, 22.192], [4.043, 0.443, 23.661], [2.288, 2.93, 21.907], [9.295, 0.409, 21.701], [2.283, 5.658, 21.709], [0.205, 0.059, 14.424], [4.633, 2.37, 13.603], [7.837, 8.021, 16.396], [5.944, 1.486, 18.008], [0.541, 5.691, 23.669], [2.298, 9.652, 23.293], [4.166, 1.544, 19.98], [9.289, 2.937, 21.899], [7.84, 1.32, 11.49], [5.632, 6.944, 18.179], [3.902, 1.971, 16.3], [8.214, 2.527, 14.573], [0.574, 7.875, 18.566], [4.289, 0.966, 11.464], [9.341, 9.408, 12.582], [4.052, 10.315, 12.884], [0.797, 1.378, 16.652], [3.104, 8.909, 13.438], [5.849, 0.153, 15.387], [6.935, 0.508, 16.774], [4.163, 7.552, 13.5], [9.306, 6.064, 15.643], [7.689, 1.986, 16.16], [2.251, 5.625, 16.706], [2.08, 6.902, 18.023], [9.351, 1.86, 18.345], [0.155, 8.342, 16.535], [4.298, 0.946, 14.897], [2.848, 5.316, 12.963], [5.869, 4.077, 18.023]]}, "structure_after_r2SCAN": {"cell_angstrom": [10.5, 10.5, 29.0], "elements": "Si O Si O O O O O O Si O O Si O O O Si O O O Si O O O Si O O O O O Si O Si Si Si Si Si Si O O O O O Si Si O O O Si O O Si O Si Si O O Si O Si O O O O Si O O O O O Si O O O O Hf O O O O Hf O O Hf O Hf Hf O O O O O Hf O Hf O Hf O Hf Hf Hf O Hf O Hf O Hf O Hf O O Hf O O Hf O Hf O O O O O O Hf Hf Hf Hf O O O O Hf O O O O O O O O O Hf O O Al O O Al Al Nb O O O Al O Al O O O Al O O O Nb O O", "tags": "1101011001111011100000001111101011110001110010010010100110011011100100011222211212221212111121121112121222112221121122111211122112222222111122121111111111111111111111", "positions_angstrom": [[10.024, 4.983, 15.16], [8.5, 0.168, 10.568], [9.562, 9.841, 6.563], [0.902, 6.397, 11.43], [8.583, 8.67, 5.954], [9.402, 3.558, 14.919], [3.721, 10.42, 10.102], [3.155, 3.699, 8.118], [9.185, 4.072, 5.858], [5.272, 4.923, 10.46], [1.587, 8.732, 12.525], [0.365, 1.22, 11.978], [6.546, 7.674, 9.622], [2.905, 9.26, 7.85], [5.026, 8.313, 9.405], [5.495, 3.542, 9.602], [3.529, 8.972, 9.317], [1.441, 1.63, 7.553], [7.373, 2.01, 6.037], [2.531, 6.176, 7.568], [7.741, 3.559, 6.489], [5.068, 5.57, 7.847], [2.299, 7.861, 5.627], [6.284, 1.317, 8.309], [9.893, 0.407, 13.057], [1.136, 2.782, 9.79], [10.281, 8.552, 10.475], [6.839, 3.456, 13.788], [7.557, 8.264, 10.759], [8.574, 0.166, 7.579], [3.621, 6.155, 14.182], [7.752, 3.458, 8.144], [8.97, 7.485, 16.541], [6.812, 2.68, 9.177], [5.351, 3.876, 13.492], [8.88, 9.192, 11.034], [7.122, 0.737, 7.052], [2.515, 6.272, 5.95], [0.587, 4.054, 7.573], [8.536, 1.416, 13.207], [5.991, 1.128, 11.659], [3.769, 5.436, 9.996], [2.121, 0.061, 5.649], [1.067, 1.28, 5.984], [1.163, 5.32, 12.597], [4.037, 5.784, 5.473], [10.129, 0.573, 5.65], [2.417, 8.132, 10.124], [3.575, 5.255, 8.402], [0.416, 9.106, 7.074], [0.257, 5.64, 13.891], [7.108, 8.424, 6.653], [2.796, 2.233, 11.608], [5.492, 5.781, 6.287], [1.964, 9.177, 6.524], [6.319, 6.133, 10.139], [7.812, 10.218, 17.849], [1.657, 3.068, 8.29], [7.347, 8.009, 8.213], [1.198, 2.49, 11.369], [0.761, 3.828, 12.135], [6.373, 9.893, 6.494], [4.809, 5.068, 14.458], [5.226, 4.46, 11.989], [1.158, 7.982, 11.156], [0.985, 2.749, 5.275], [1.237, 5.369, 5.402], [7.73, 2.691, 10.481], [6.233, 7.219, 6.021], [6.572, 4.59, 5.961], [0.334, 4.105, 5.972], [2.824, 6.453, 15.555], [7.136, 9.503, 20.083], [1.935, 8.205, 22.007], [0.172, 3.271, 23.822], [3.684, 7.091, 22.293], [5.43, 5.684, 21.808], [0.158, 1.386, 20.25], [1.906, 2.204, 18.6], [7.188, 0.464, 23.759], [5.468, 0.241, 19.75], [3.68, 3.275, 23.82], [0.178, 0.462, 23.764], [3.678, 1.84, 22.295], [0.296, 4.363, 19.532], [0.184, 7.088, 22.3], [8.953, 5.489, 19.647], [7.176, 3.274, 23.818], [7.247, 4.343, 19.994], [5.269, 9.455, 18.097], [0.011, 9.55, 19.274], [2.682, 10.012, 15.06], [8.926, 4.424, 23.395], [7.11, 1.625, 20.135], [5.453, 5.476, 19.68], [1.922, 0.428, 21.81], [8.858, 0.301, 19.652], [0.577, 4.723, 16.414], [7.258, 3.021, 18.453], [1.926, 4.423, 23.395], [1.847, 0.444, 19.63], [5.428, 2.956, 22.0], [0.915, 10.172, 16.184], [3.676, 5.715, 23.761], [0.174, 1.838, 22.293], [3.69, 8.523, 23.822], [6.925, 8.256, 18.44], [0.211, 6.865, 20.154], [5.429, 4.425, 23.389], [7.184, 8.524, 23.82], [5.434, 8.208, 21.998], [3.619, 8.31, 18.58], [2.691, 4.597, 17.889], [8.927, 5.684, 21.814], [2.041, 5.417, 19.753], [8.77, 4.349, 17.949], [8.937, 9.676, 23.391], [8.937, 8.206, 22.006], [3.553, 6.876, 20.119], [3.743, 4.276, 20.065], [3.603, 9.581, 20.042], [0.189, 8.521, 23.827], [7.228, 6.828, 20.018], [3.828, 2.915, 18.422], [0.072, 3.022, 17.9], [7.179, 1.84, 22.289], [5.437, 9.673, 23.39], [9.115, 7.112, 18.199], [2.206, 9.728, 17.855], [5.431, 0.431, 21.808], [7.175, 5.716, 23.767], [7.184, 7.091, 22.294], [3.68, 0.464, 23.763], [1.925, 2.952, 22.01], [8.932, 0.431, 21.803], [1.92, 5.68, 21.812], [0.097, 0.152, 14.445], [4.457, 2.45, 13.675], [7.499, 8.06, 16.489], [5.632, 1.534, 18.08], [0.178, 5.713, 23.772], [1.935, 9.673, 23.395], [3.81, 1.579, 20.055], [8.926, 2.958, 22.002], [7.735, 1.378, 11.541], [5.275, 6.984, 18.298], [3.586, 2.064, 16.364], [8.029, 2.572, 14.64], [0.218, 7.914, 18.663], [4.194, 0.981, 11.547], [9.253, 9.469, 12.616], [3.906, 10.371, 12.985], [0.404, 1.385, 16.78], [2.948, 8.973, 13.549], [5.559, 0.228, 15.496], [6.658, 0.612, 16.85], [4.005, 7.619, 13.641], [9.062, 6.193, 15.626], [7.452, 2.046, 16.216], [1.98, 5.718, 16.806], [1.732, 6.981, 18.11], [9.012, 1.949, 18.501], [-0.18, 8.446, 16.599], [4.034, 1.039, 14.975], [2.691, 5.373, 13.094], [5.508, 4.123, 18.146]]}, "run_times": ["melt and quench of 2 cells with the learned potential PET-MAD, 64 runs (166 atoms): 2,433 to 7,485 s each on 4 vCPUs (AMD EPYC, Intel Xeon).", "r²SCAN relaxation, 128 runs (166 atoms): 93 to 1,123 s each on 16 vCPUs (AMD EPYC, Intel Xeon).", "HSE06 single point, 4 runs (166 atoms): 483 to 681 s each on 16 vCPUs (AMD EPYC)."]}